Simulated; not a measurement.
{"formula": "C3H4N6O", "space_group": "P2_1/c", "property": "band gap", "method": {"name": "HSE06, without phonons or spin–orbit coupling, but for the values that name the coupling", "program": "dft", "known_error": "In our tests on crystals of molecules or rare-gas atoms, HSE06's gap was 2 to 4.6 eV narrower than our G₀W₀'s and 3.8 narrower than one measured band gap, though 0.3 above one edge of absorption."}, "notes": ["Coordinates of k are in the reciprocal axes of the conventional cell."], "structure": {"cell": {"a": 5.944, "b": 7.892, "c": 11.443, "beta": 98.67}, "sites": [["C", "4e", 0.0304, 0.1366, 0.3909], ["C", "4e", 0.2732, 0.6849, 0.5813], ["C", "4e", 0.3328, 0.7187, 0.2001], ["H", "4e", 0.2677, 0.5483, 0.5928], ["H", "4e", 0.3614, 0.6976, 0.7767], ["H", "4e", 0.3874, 0.7174, 0.5187], ["H", "4e", 0.4797, 0.6358, 0.2005], ["O", "4e", 0.2855, 0.0286, 0.8569], ["N", "4e", 0.0455, 0.7502, 0.039], ["N", "4e", 0.1091, 0.2329, 0.0577], ["N", "4e", 0.1157, 0.014, 0.782], ["N", "4e", 0.13, 0.6112, 0.207], ["N", "4e", 0.2308, 0.0787, 0.438], ["N", "4e", 0.2741, 0.1648, 0.5429]], "relaxed_in": "r²SCAN+rVV10", "starting_structure": "a measured one from the Crystallography Open Database"}, "values": {"band_gap_eV": 4.2, "gap_type": "indirect", "valence_top_at": "Γ", "conduction_bottom_at": "zone-boundary point k = (0.5, 0, 0)", "least_direct_gap_eV": 4.32, "least_direct_gap_at": "Γ", "band_gap_with_spin_orbit_eV": 4.2}, "ground_state": {"method": "r²SCAN+rVV10", "program": "dft", "energy_above_hull_meV_per_atom": 495, "band_gap_eV": 2.97, "magnetic_order": "none"}, "notes_on_the_results": {"notes": ["Spin–orbit coupling doesn't change the gap in r²SCAN on this structure, and so is taken not to change HSE06's.", "The remaining notes are on the crystal's structure and ground state.", "Its volume ends 6% smaller than in the measured structure from which it began. The calculation leaves out thermal and zero-point expansion."]}, "run_times": {"this_property": ["HSE06 single point with band energies (56 atoms, 24 k-points, bands at 5 k-points): 35 s on 32 vCPUs (Intel Xeon).", "r²SCAN single point, 2 runs (56 atoms): 4 s (24 k-points) and 8 s (72 k-points) on 16 vCPUs (AMD EPYC).", "r²SCAN single point with band energies, 2 runs (56 atoms, 24 k-points): 8 s (bands at 13 k-points) and 20 s (bands at 76 k-points) on 16 vCPUs (AMD EPYC).", "r²SCAN+SOC single point with band energies (56 atoms, 24 k-points, with a search for the band edges over many further k-points): 18 s on 16 vCPUs (AMD EPYC).", "Together these used 34 vCPU-minutes.", "Of these, the runs added for a study of the band edges with spin–orbit coupling (methods run: r²SCAN, r²SCAN+SOC) used 15 vCPU-minutes.", "A calculation may also rest on runs that weren't added for it."]}}